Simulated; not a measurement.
{"formula": "Ca2AgZn", "space_group": "P4/mmm", "property": "electric field gradients and quadrupole couplings", "method": {"name": "r²SCAN", "program": "dft", "known_error": "In our tests on 74 crystals, 83 quadrupole couplings of various elements lay typically 10% from the measured ones, and within 25% four times in five, though small ones can be far off."}, "notes": ["The gradients are for atoms at rest. Vzz is the tensor's principal value of largest size. A coupling is the size of eQVzz/h, for the isotope's tabulated quadrupole moment Q (Stone, IAEA, INDC(NDS)-0833, 2021)."], "caution": "Some of these results are doubtful; see the notes after them.", "values": {"sites": {"Ca": {"Vzz_1e21_V_per_m2": 0.08, "asymmetry": 0.63, "isotope": "43Ca", "quadrupole_coupling_size_MHz": 0.078, "highest_NQR_line_MHz": 0.016}, "Ag": {"Vzz_1e21_V_per_m2": 2.0, "asymmetry": 0.0}, "Zn": {"Vzz_1e21_V_per_m2": -0.35, "asymmetry": 0.0, "Vzz_axis": "along c", "isotope": "67Zn", "quadrupole_coupling_size_MHz": 1.02, "highest_NQR_line_MHz": 0.306}}}, "structure": {"cell": {"a": 5.195, "c": 3.662}, "sites": [["Ca", "2e", 0, 0.5, 0.5], ["Ag", "1a", 0, 0, 0], ["Zn", "1c", 0.5, 0.5, 0]], "relaxed_in": "r²SCAN", "starting_structure": "a calculated one from the Alexandria database"}, "ground_state": {"method": "r²SCAN", "program": "dft", "energy_above_hull_meV_per_atom": 41, "magnetic_order": "none"}, "notes_on_the_results": {"notes": ["At Ca and Ag, a coarser mesh of k-points may change the gradient by up to a quarter, or by 0.04 × 10²¹ V/m² where it is small.", "The remaining notes are on the crystal's structure and ground state.", "Another structure of this formula, one from OQMD in space group Amm2, lies 29 meV per atom below the crystal."]}, "run_times": {"this_property": ["r²SCAN single point with electric field gradients (4 atoms, 9,900 k-points): 20 s on 16 vCPUs (Intel Xeon).", "r²SCAN single point with electric field gradients (4 atoms, 3,872 k-points): 25 s on 4 vCPUs (Intel Xeon).", "Together these used 7.0 vCPU-minutes."]}}